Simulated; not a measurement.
{"material": "P4/mbm Nb₃B₂(100) on Fm-3m CoSi₂(111)", "family": "joints between two conductors", "design": {"substrate": "CoSi2", "film": "Nb3B2", "fit": 1}, "method": "One abrupt interface between two stoichiometric slabs in vacuum, at 0 K, with the film strained to the substrate. Indices are on the axes of each space group's standard setting. Each crystal was relaxed beforehand in r²SCAN+rVV10 in VASP. The learned potential PET-MAD ranked its faces and endings, and with D3 chose the arrangement, and but for magnetic metals and some other magnets set the film's thinning and inner displacements and each slab's far face, which DFT holds as they are. r²SCAN+rVV10 in our DFT code (PAW, 480 eV, dipole correction) relaxed up to 6 Å on each side of the interface, and the same atoms of each slab alone, for up to three pairs of endings. The values are those of the pair with the highest work of separation less the cost of its two cuts, which is the potential's less what the bare slabs gain in DFT.", "check_against_measurements": {"summary": "The works were compared with published values for 30 pairs. The 6 pairs of solid elements, whose values rest on estimated surface energies, were 0.27 J/m² off (root mean square), but the 24 of a metal on a carbide, nitride or boride, mostly measured as liquid drops and then raised by 28% (the median by which the solid metals' calculated surface energies exceed their liquids' measured surface tensions), were 1.3 J/m² too high on average, and their differences hardly beat predicting none (1.15 against 1.26 J/m²). The work functions of 41 faces, nearly all of elements, were 0.31 eV off, and 0.11 eV too low on average. Works between other compounds, and the distance, are unchecked. About a fifth of the library was added after this comparison: most of its magnets, ordered alloys and semimetals, every crystal of over 24 atoms, and those with Pr, Nd or a noble gas.", "properties": {"work of separation": {"bar": "missed, with an error in a change of 1.18 J/m², against a bar of 0.45 and 1.44 for predicting no change", "least_change_taken_as_resolved": "1.45 J/m²"}, "contact potential": {"bar": "missed, with an error in a change of 0.41 eV, against a bar of 0.30 and 0.82 for predicting no change", "least_change_taken_as_resolved": "0.45 eV"}}}, "warnings": ["Nothing tests how far the two crystals would react in time, or whether this interface could be grown. Other faces, endings or oxygen contents can give very different values."], "caution": "Some of these results are doubtful; see the notes after them.", "substrate": {"formula": "CoSi2", "space_group": "Fm-3m", "lattice_lengths_A": [5.308, 5.308, 5.308], "face": "(111)", "cells_in_the_ending": 1, "outer_planes_before_relaxing": "Si, Co at 0.8 Å, Si at 1.5 Å", "on_the_relaxed_bare_face": "each element's outermost atom lies at a depth of 0.0 Å for Si and 0.7 Å for Co", "bare_work_function_eV": 5.23}, "film": {"formula": "Nb3B2", "space_group": "P4/mbm", "lattice_lengths_A": [6.195, 6.195, 3.289], "face": "(100)", "cells_in_the_ending": 1, "outer_planes_before_relaxing": "Nb, B at 0.7 Å, Nb at 1.1 Å, Nb at 2.0 Å", "on_the_relaxed_bare_face": "each element's outermost atom lies at a depth of 0.0 Å for Nb and 0.8 Å for B", "note": "The lattice lengths are the unstrained crystal's, and the bare levels the strained film's.", "bare_work_function_eV": 3.49}, "fit": "6 cells of Nb₃B₂(100) on 10 of CoSi₂(111), with [001] along [1-21], in 122.0 Å² and 240 atoms; the film is strained by +1.0% and −1.2% in the plane and +0.4% along its normal", "values": {"work_of_separation_J_per_m2": 4.42, "shortest_distance_across_A": 2.01, "contact_potential_eV": -1.75}, "standard_errors": {}, "definitions": {"work_of_separation_J_per_m2": "The energy to part the interface into two relaxed slabs, with the film still strained.", "shortest_distance_across_A": "The shortest distance between an atom of the substrate and one of the film.", "contact_potential_eV": "The film's work function less the substrate's, on the bare faces that join."}, "search": ["the learned potential PET-MAD, with D3's dispersion, relaxed 30 placings of 3 pairs of endings, and has a work of separation of 4.64 J/m² for this one", "CoSi₂ ends, before relaxing and in one cell of its face, in Si, Co at 0.8 Å, Si at 1.5 Å", "Nb₃B₂ ends, before relaxing and in one cell of its face, in Nb, B at 0.7 Å, Nb at 1.1 Å, Nb at 2.0 Å"], "other_endings": ["in the same DFT with Nb₃B₂ ending in Nb, B at 0.5 Å, Nb at 1.1 Å, B at 1.8 Å, which ranks 0.36 J/m² behind: contact potential −1.25 eV and work of separation 3.74 J/m², with a bare work function of 3.98 eV for Nb₃B₂ and B–Si nearest across (its joined cell's furthest atom, of Si, moved 0.47 Å)", "in the same DFT with Nb₃B₂ ending in B, Nb at 0.5 Å, Nb at 1.3 Å, B at 1.8 Å, which ranks 0.65 J/m² behind: contact potential −0.70 eV and work of separation 3.75 J/m², with a bare work function of 4.53 eV for Nb₃B₂ and B–Si nearest across (its joined cell's furthest atom, of Si, moved 0.75 Å)"], "bonding": "shortest distance across 2.01 Å (B–Si, the film's atom first); contacts within 1.17 times their covalent radii and 0.7 Å of both atoms' shortest: B–Si 9.0 per nm² at 2.01–2.28 Å, B–Co 1.6 per nm² at 2.05–2.16 Å, Nb–Si 28.7 per nm² at 2.43–3.07 Å, Nb–Co 16.4 per nm² at 2.45–3.27 Å", "structure": {"cell_A": [[0.0, 6.501, 0.0], [-18.766, 0.0, 0.0], [0.0, 0.0, 38.4]], "symbols": "Si Co Si Si Co Si Si Co Si Si Co Si Si Co Si Si Co Si Si Co Si Si Co Si Si Co Si Si Co Si Si Co Si Si Co Si Si Co Si Si Co Si Si Co Si Si Co Si Si Co Si Si Co Si Si Co Si Si Co Si Si Co Si Si Co Si Si Co Si Si Co Si Si Co Si Si Co Si Si Co Si Si Co Si Si Co Si Si Co Si Si Co Si Si Co Si Si Co Si Si Co Si Si Co Si Si Co Si Si Co Si Si Co Si Si Co Si Si Co Si B Nb Nb B Nb B Nb Nb B Nb B Nb Nb B Nb B Nb Nb B Nb B Nb Nb B Nb B Nb Nb B Nb B Nb Nb B Nb B Nb Nb B Nb B Nb Nb B Nb B Nb Nb B Nb B Nb Nb B Nb B Nb Nb B Nb B Nb Nb B Nb B Nb Nb B Nb B Nb Nb B Nb B Nb Nb B Nb B Nb Nb B Nb B Nb Nb B Nb B Nb Nb B Nb B Nb Nb B Nb B Nb Nb B Nb B Nb Nb B Nb B Nb Nb B Nb B Nb Nb B Nb", "substrate_atoms": 120, "positions_from_the_learned_potential_A": [[-15.02, 2.17, 7.53], [-15.02, 6.5, 8.15], [-13.14, 1.08, 8.93], [-15.02, 0.0, 10.45], [-13.14, 1.08, 11.22], [-15.02, 2.17, 11.99], [-13.15, 1.06, 13.48], [-15.07, 2.14, 14.22], [-15.1, 0.02, 14.94], [-15.14, 2.12, 16.44], [-15.23, 5.33, 18.34], [-13.73, 0.57, 18.7], [-16.9, 5.42, 7.53], [-16.89, 3.25, 8.15], [-15.02, 4.33, 8.93], [-16.89, 3.25, 10.45], [-15.02, 4.33, 11.22], [-16.89, 5.42, 11.99], [-15.02, 4.33, 13.51], [-16.9, 5.4, 14.32], [-16.9, 3.25, 15.08], [-16.96, 5.3, 16.58], [-16.82, 3.24, 17.48], [-13.81, 3.67, 19.0], [-11.27, 2.17, 7.53], [-11.26, 6.5, 8.15], [-9.39, 1.08, 8.93], [-11.26, 0.0, 10.45], [-9.39, 1.08, 11.22], [-11.26, 2.17, 11.99], [-9.34, 1.08, 13.48], [-11.23, 2.19, 14.2], [-11.21, 0.01, 14.83], [-11.17, 1.95, 16.38], [-11.81, 6.34, 17.0], [-9.8, 0.78, 18.02], [-13.14, 5.42, 7.53], [-13.14, 3.25, 8.15], [-11.26, 4.33, 8.93], [-13.14, 3.25, 10.45], [-11.27, 4.33, 11.22], [-13.14, 5.42, 11.99], [-11.26, 4.35, 13.52], [-13.18, 5.44, 14.52], [-13.16, 3.17, 14.96], [-13.66, 4.97, 16.73], [-13.14, 2.6, 17.16], [-11.4, 4.08, 17.53], [-7.51, 2.17, 7.53], [-7.51, 6.5, 8.15], [-5.63, 1.08, 8.93], [-7.51, 0.0, 10.45], [-5.64, 1.08, 11.22], [-7.51, 2.17, 11.99], [-5.62, 1.09, 13.5], [-7.5, 2.15, 14.27], [-7.47, 0.03, 15.06], [-7.45, 2.1, 16.58], [-8.84, 5.31, 18.52], [-7.42, 0.43, 18.95], [-9.39, 5.42, 7.53], [-9.39, 3.25, 8.15], [-7.51, 4.33, 8.93], [-9.39, 3.25, 10.45], [-7.51, 4.33, 11.22], [-9.39, 5.42, 11.99], [-7.47, 4.33, 13.51], [-9.32, 5.42, 14.3], [-9.34, 3.21, 15.03], [-9.58, 5.3, 16.45], [-9.41, 3.05, 17.38], [-7.5, 3.51, 18.79], [-3.76, 2.17, 7.53], [-3.76, 6.5, 8.15], [-1.88, 1.08, 8.93], [-3.76, 0.0, 10.45], [-1.88, 1.08, 11.22], [-3.76, 2.17, 11.99], [-1.87, 1.06, 13.52], [-3.74, 2.15, 14.32], [-3.71, 0.01, 15.11], [-3.94, 2.08, 16.57], [-3.63, 0.04, 17.57], [-1.42, 0.24, 18.93], [-5.64, 5.42, 7.53], [-5.63, 3.25, 8.15], [-3.76, 4.33, 8.93], [-5.63, 3.25, 10.45], [-3.76, 4.33, 11.22], [-5.63, 5.42, 11.99], [-3.77, 4.32, 13.52], [-5.61, 5.45, 14.37], [-5.63, 3.25, 14.99], [-5.54, 5.64, 16.61], [-5.7, 3.43, 17.22], [-3.54, 4.15, 17.93], [-0.01, 2.17, 7.53], [-0.0, 6.5, 8.15], [-16.89, 1.08, 8.93], [-0.0, 0.0, 10.45], [-16.9, 1.08, 11.22], [-0.0, 2.17, 11.99], [-16.95, 1.07, 13.49], [-0.02, 2.2, 14.34], [-0.01, 0.02, 15.0], [-0.02, 2.33, 16.61], [-18.75, 0.17, 17.24], [-16.45, 0.77, 17.9], [-1.88, 5.42, 7.53], [-1.88, 3.25, 8.15], [-0.0, 4.33, 8.93], [-1.88, 3.25, 10.45], [-0.01, 4.33, 11.22], [-1.88, 5.42, 11.99], [-0.02, 4.34, 13.51], [-1.9, 5.36, 14.34], [-1.91, 3.21, 15.14], [-1.84, 5.6, 16.56], [-2.1, 2.16, 17.98], [-1.22, 3.81, 19.03], [-9.11, 2.03, 30.87], [-7.49, 3.65, 30.64], [-10.56, 3.65, 29.88], [-6.07, 2.02, 29.34], [-8.51, 2.02, 28.67], [-10.98, 2.03, 28.1], [-6.48, 3.65, 27.59], [-9.64, 3.65, 26.74], [-7.84, 2.03, 26.25], [-11.63, 2.03, 25.63], [-9.15, 2.02, 24.97], [-7.38, 3.64, 24.51], [-10.51, 3.65, 23.64], [-6.01, 2.01, 23.19], [-8.49, 2.04, 22.53], [-10.96, 2.05, 21.85], [-6.43, 3.62, 21.44], [-9.61, 3.65, 20.55], [-7.7, 2.01, 20.23], [-11.64, 2.1, 19.24], [-2.86, 2.03, 30.87], [-1.24, 3.65, 30.64], [-4.3, 3.65, 29.88], [-18.59, 2.02, 29.34], [-2.26, 2.02, 28.67], [-4.73, 2.03, 28.1], [-0.22, 3.65, 27.59], [-3.38, 3.65, 26.74], [-1.58, 2.03, 26.25], [-5.37, 2.03, 25.63], [-2.9, 2.02, 24.97], [-1.13, 3.65, 24.52], [-4.25, 3.64, 23.64], [-18.54, 2.02, 23.19], [-2.26, 2.01, 22.53], [-4.68, 2.0, 21.86], [-0.23, 3.65, 21.49], [-3.38, 3.61, 20.57], [-1.58, 2.02, 20.19], [-5.31, 1.93, 19.08], [-15.37, 2.03, 30.87], [-13.75, 3.65, 30.64], [-16.81, 3.65, 29.88], [-12.33, 2.02, 29.34], [-14.77, 2.02, 28.67], [-17.24, 2.03, 28.1], [-12.73, 3.65, 27.59], [-15.9, 3.65, 26.74], [-14.09, 2.03, 26.25], [-17.88, 2.03, 25.63], [-15.41, 2.02, 24.97], [-13.65, 3.65, 24.51], [-16.77, 3.65, 23.62], [-12.27, 2.04, 23.19], [-14.78, 2.04, 22.52], [-17.24, 2.03, 21.82], [-12.72, 3.67, 21.46], [-15.93, 3.66, 20.53], [-14.09, 2.04, 20.23], [-18.13, 2.03, 19.28], [-9.11, 5.28, 30.87], [-7.49, 0.4, 30.64], [-10.56, 0.4, 29.88], [-6.07, 5.27, 29.34], [-8.51, 5.27, 28.67], [-10.98, 5.28, 28.1], [-6.48, 0.4, 27.59], [-9.64, 0.4, 26.74], [-7.84, 5.28, 26.25], [-11.63, 5.28, 25.63], [-9.15, 5.27, 24.97], [-7.38, 0.4, 24.51], [-10.51, 0.41, 23.64], [-6.02, 5.26, 23.18], [-8.48, 5.25, 22.54], [-10.94, 5.28, 21.88], [-6.44, 0.39, 21.47], [-9.58, 0.4, 20.65], [-7.75, 5.25, 20.25], [-11.67, 5.44, 19.5], [-2.86, 5.28, 30.87], [-1.24, 0.4, 30.64], [-4.3, 0.4, 29.88], [-18.59, 5.27, 29.34], [-2.26, 5.27, 28.67], [-4.73, 5.28, 28.1], [-0.22, 0.4, 27.59], [-3.38, 0.4, 26.74], [-1.58, 5.28, 26.25], [-5.37, 5.28, 25.63], [-2.9, 5.27, 24.97], [-1.13, 0.4, 24.52], [-4.25, 0.39, 23.64], [-18.53, 5.28, 23.19], [-2.27, 5.27, 22.54], [-4.7, 5.26, 21.83], [-0.23, 0.39, 21.46], [-3.41, 0.38, 20.55], [-1.57, 5.28, 20.33], [-5.5, 5.22, 19.23], [-15.37, 5.28, 30.87], [-13.75, 0.4, 30.64], [-16.81, 0.4, 29.88], [-12.33, 5.27, 29.34], [-14.77, 5.27, 28.67], [-17.24, 5.28, 28.1], [-12.73, 0.4, 27.59], [-15.9, 0.4, 26.74], [-14.09, 5.28, 26.25], [-17.88, 5.28, 25.63], [-15.41, 5.27, 24.97], [-13.65, 0.4, 24.51], [-16.77, 0.4, 23.62], [-12.28, 5.29, 23.19], [-14.78, 5.28, 22.52], [-17.23, 5.28, 21.83], [-12.73, 0.44, 21.44], [-15.9, 0.42, 20.53], [-14.09, 5.35, 20.19], [-17.91, 5.26, 19.19]], "relaxed_positions_A": [[-15.02, 2.17, 7.53], [-15.02, 6.5, 8.15], [-13.14, 1.08, 8.93], [-15.02, 0.0, 10.45], [-13.14, 1.08, 11.22], [-15.02, 2.17, 11.99], [-13.15, 1.05, 13.48], [-15.05, 2.13, 14.25], [-15.1, 0.01, 14.96], [-15.13, 2.14, 16.45], [-15.21, 5.36, 18.38], [-13.73, 0.6, 18.75], [-16.9, 5.42, 7.53], [-16.89, 3.25, 8.15], [-15.02, 4.33, 8.93], [-16.89, 3.25, 10.45], [-15.02, 4.33, 11.22], [-16.89, 5.42, 11.99], [-15.01, 4.33, 13.5], [-16.9, 5.4, 14.32], [-16.88, 3.27, 15.07], [-16.95, 5.33, 16.59], [-16.75, 3.28, 17.51], [-13.86, 3.64, 19.01], [-11.27, 2.17, 7.53], [-11.26, 6.5, 8.15], [-9.39, 1.08, 8.93], [-11.26, 0.0, 10.45], [-9.39, 1.08, 11.22], [-11.26, 2.17, 11.99], [-9.34, 1.08, 13.48], [-11.23, 2.17, 14.22], [-11.23, -0.0, 14.86], [-11.16, 1.96, 16.41], [-11.84, 6.36, 17.04], [-9.84, 0.79, 18.08], [-13.14, 5.42, 7.53], [-13.14, 3.25, 8.15], [-11.26, 4.33, 8.93], [-13.14, 3.25, 10.45], [-11.27, 4.33, 11.22], [-13.14, 5.42, 11.99], [-11.26, 4.35, 13.52], [-13.19, 5.43, 14.54], [-13.14, 3.17, 14.96], [-13.64, 4.97, 16.75], [-13.14, 2.6, 17.18], [-11.41, 4.08, 17.54], [-7.51, 2.17, 7.53], [-7.51, 6.5, 8.15], [-5.63, 1.08, 8.93], [-7.51, 0.0, 10.45], [-5.64, 1.08, 11.22], [-7.51, 2.17, 11.99], [-5.62, 1.09, 13.5], [-7.49, 2.17, 14.27], [-7.47, 0.05, 15.08], [-7.47, 2.16, 16.56], [-8.89, 5.34, 18.58], [-7.41, 0.43, 18.98], [-9.39, 5.42, 7.53], [-9.39, 3.25, 8.15], [-7.51, 4.33, 8.93], [-9.39, 3.25, 10.45], [-7.51, 4.33, 11.22], [-9.39, 5.42, 11.99], [-7.47, 4.34, 13.5], [-9.32, 5.43, 14.32], [-9.35, 3.22, 15.02], [-9.56, 5.3, 16.49], [-9.42, 3.05, 17.39], [-7.5, 3.54, 18.81], [-3.76, 2.17, 7.53], [-3.76, 6.5, 8.15], [-1.88, 1.08, 8.93], [-3.76, 0.0, 10.45], [-1.88, 1.08, 11.22], [-3.76, 2.17, 11.99], [-1.87, 1.07, 13.53], [-3.75, 2.15, 14.32], [-3.72, 0.01, 15.11], [-3.96, 2.06, 16.58], [-3.64, 0.04, 17.59], [-1.44, 0.31, 18.95], [-5.64, 5.42, 7.53], [-5.63, 3.25, 8.15], [-3.76, 4.33, 8.93], [-5.63, 3.25, 10.45], [-3.76, 4.33, 11.22], [-5.63, 5.42, 11.99], [-3.76, 4.32, 13.52], [-5.6, 5.45, 14.36], [-5.63, 3.27, 15.0], [-5.52, 5.58, 16.61], [-5.69, 3.41, 17.26], [-3.52, 4.11, 17.96], [-0.01, 2.17, 7.53], [-0.0, 6.5, 8.15], [-16.89, 1.08, 8.93], [-0.0, 0.0, 10.45], [-16.9, 1.08, 11.22], [-0.0, 2.17, 11.99], [-16.94, 1.08, 13.48], [-0.0, 2.2, 14.35], [0.01, 0.02, 15.01], [0.09, 2.33, 16.61], [-18.74, 0.19, 17.27], [-16.43, 0.78, 17.94], [-1.88, 5.42, 7.53], [-1.88, 3.25, 8.15], [-0.0, 4.33, 8.93], [-1.88, 3.25, 10.45], [-0.01, 4.33, 11.22], [-1.88, 5.42, 11.99], [-0.01, 4.34, 13.51], [-1.88, 5.36, 14.37], [-1.91, 3.18, 15.2], [-1.84, 5.64, 16.57], [-1.97, 2.24, 17.71], [-1.25, 3.78, 19.05], [-9.12, 2.04, 30.93], [-7.5, 3.66, 30.7], [-10.56, 3.66, 29.94], [-6.08, 2.04, 29.4], [-8.52, 2.04, 28.73], [-10.99, 2.04, 28.16], [-6.48, 3.66, 27.65], [-9.64, 3.66, 26.8], [-7.84, 2.04, 26.31], [-11.63, 2.04, 25.69], [-9.16, 2.03, 25.03], [-7.39, 3.66, 24.56], [-10.53, 3.67, 23.69], [-6.02, 2.03, 23.23], [-8.5, 2.05, 22.58], [-10.97, 2.06, 21.89], [-6.43, 3.63, 21.48], [-9.62, 3.67, 20.59], [-7.69, 2.02, 20.25], [-11.65, 2.12, 19.32], [-2.86, 2.04, 30.93], [-1.24, 3.66, 30.7], [-4.3, 3.66, 29.94], [-18.59, 2.04, 29.4], [-2.26, 2.04, 28.73], [-4.73, 2.04, 28.16], [-0.23, 3.66, 27.65], [-3.39, 3.66, 26.8], [-1.59, 2.04, 26.31], [-5.38, 2.04, 25.69], [-2.9, 2.03, 25.03], [-1.14, 3.66, 24.57], [-4.26, 3.65, 23.71], [-18.56, 2.03, 23.24], [-2.28, 2.03, 22.58], [-4.69, 2.02, 21.9], [-0.21, 3.66, 21.54], [-3.4, 3.65, 20.63], [-1.56, 2.03, 20.25], [-5.32, 1.94, 19.18], [-15.37, 2.04, 30.93], [-13.75, 3.66, 30.7], [-16.82, 3.66, 29.94], [-12.33, 2.04, 29.4], [-14.77, 2.04, 28.73], [-17.24, 2.04, 28.16], [-12.74, 3.66, 27.65], [-15.9, 3.66, 26.8], [-14.1, 2.04, 26.31], [-17.89, 2.04, 25.69], [-15.41, 2.03, 25.03], [-13.65, 3.67, 24.56], [-16.78, 3.67, 23.69], [-12.29, 2.05, 23.24], [-14.8, 2.05, 22.59], [-17.23, 2.04, 21.86], [-12.72, 3.68, 21.5], [-15.95, 3.67, 20.58], [-14.11, 2.05, 20.3], [-18.12, 2.05, 19.32], [-9.12, 5.29, 30.93], [-7.5, 0.41, 30.7], [-10.56, 0.41, 29.94], [-6.08, 5.29, 29.4], [-8.52, 5.29, 28.73], [-10.99, 5.29, 28.16], [-6.48, 0.41, 27.65], [-9.64, 0.41, 26.8], [-7.84, 5.29, 26.31], [-11.63, 5.29, 25.69], [-9.16, 5.28, 25.03], [-7.39, 0.41, 24.57], [-10.52, 0.42, 23.7], [-6.03, 5.27, 23.23], [-8.49, 5.26, 22.6], [-10.95, 5.29, 21.92], [-6.43, 0.39, 21.52], [-9.6, 0.43, 20.7], [-7.75, 5.25, 20.28], [-11.68, 5.45, 19.52], [-2.86, 5.29, 30.93], [-1.24, 0.41, 30.7], [-4.3, 0.41, 29.94], [-18.59, 5.29, 29.4], [-2.26, 5.29, 28.73], [-4.73, 5.29, 28.16], [-0.23, 0.41, 27.65], [-3.39, 0.41, 26.8], [-1.59, 5.29, 26.31], [-5.38, 5.29, 25.69], [-2.9, 5.28, 25.03], [-1.13, 0.41, 24.57], [-4.26, 0.4, 23.71], [-18.55, 5.29, 23.24], [-2.28, 5.28, 22.59], [-4.7, 5.27, 21.88], [-0.21, 0.41, 21.49], [-3.42, 0.39, 20.62], [-1.54, 5.3, 20.34], [-5.45, 5.24, 19.3], [-15.37, 5.29, 30.93], [-13.75, 0.41, 30.7], [-16.82, 0.41, 29.94], [-12.33, 5.29, 29.4], [-14.77, 5.29, 28.73], [-17.24, 5.29, 28.16], [-12.74, 0.41, 27.65], [-15.9, 0.41, 26.8], [-14.1, 5.29, 26.31], [-17.89, 5.29, 25.69], [-15.41, 5.28, 25.03], [-13.65, 0.42, 24.56], [-16.78, 0.41, 23.69], [-12.29, 5.3, 23.24], [-14.79, 5.3, 22.57], [-17.23, 5.3, 21.87], [-12.74, 0.45, 21.48], [-15.91, 0.43, 20.56], [-14.09, 5.34, 20.23], [-17.94, 5.27, 19.22]], "largest_force_eV_per_A": 0.048}, "notes_on_the_results": {"warnings": ["The joined cell has rearranged, moving an atom of Co in CoSi₂ by 2.2 Å, and another search could end elsewhere.", "The crystals have begun to react or mix, and the values include that. These atoms have lost at least half of their shortest bonds to their own crystal, and are bonded to the other: 2 Si of CoSi₂ (from Co to B)."]}, "run_times": ["structure search with the learned potential PET-MAD and D3 (240 atoms): 735 s on 16 vCPUs (AMD EPYC).", "r²SCAN+rVV10 relaxation of a slab in our DFT code, 7 runs (120 to 240 atoms): 197 to 2,485 s each on 16 vCPUs (Intel Xeon).", "r²SCAN+rVV10 single point of a slab in our DFT code, 3 runs (240 atoms): 245 to 659 s each on 60 vCPUs (AMD EPYC, Intel Xeon).", "r²SCAN+rVV10 single point of a slab in our DFT code, 4 runs (120 atoms): 69 to 182 s each on 16 vCPUs (Intel Xeon)."]}